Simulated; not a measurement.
{"formula": "ZnSnP2", "space_group": "P-4m2", "property": "Seebeck coefficient against doping and temperature", "of": {"carriers": "electrons"}, "method": {"name": "Boltzmann equation at a constant relaxation time, on r²SCAN's bands with spin–orbit coupling", "program": "The DFT code and BoltzTraP2 26.3.1", "known_error": "In our tests on 18 doped crystals with gaps under 1 eV in r²SCAN, it missed 76 measured coefficients by 24 μV/K in the median, and nine in ten by under 100."}, "notes": ["BoltzTraP2 interpolated the bands from 317 k-points that symmetry leaves distinct, and misses further points near the edges by about 1 meV.", "Each mass is that of one parabolic band with as many electrons and the same conductivity or Seebeck coefficient. Those are of the electrons alone, and count the undoped crystal's own among them.", "The values without an axis are for grains of all orientations side by side.", "While one sign of carrier conducts, the coefficient depends on how the relaxation time changes with energy, and not on its length. The second set of values has scattering in proportion to the density of states, which in doped crystals missed measurements by more, nearly always falling short, and sometimes had the wrong sign.", "Doping only moves the Fermi level in the static crystal's bands, which is crude at 10²¹ per cm³. Phonon drag and polarons are left out, and whether the crystal can be so doped or so heated isn't calculated."], "caution": "Some of these results are doubtful; see the notes after them.", "values": {"net_doping_per_cm3": [1e+18, 1e+19, 1e+20, 1e+21], "seebeck_coefficient_microvolt_per_K": {"300 K": [-349, -169, -55, null], "600 K": [-452, -260, -108, null], "900 K": [-473, -325, -159, null]}, "seebeck_coefficient_with_scattering_by_density_of_states_microvolt_per_K": {"300 K": [-289, -116, -22, null], "600 K": [-382, -193, -48, null], "900 K": [-426, -245, -77, null]}, "seebeck_coefficient_by_axis_microvolt_per_K": {"a": {"300 K": [-350, -170, -56, null], "600 K": [-454, -263, -110, null], "900 K": [-478, -328, -161, null]}, "c": {"300 K": [-346, -166, -51, null], "600 K": [-446, -255, -102, null], "900 K": [-458, -318, -153, null]}}, "conductivity_over_relaxation_time_1e18_per_ohm_m_s": {"300 K": [0.15, 1.5, 13, null], "600 K": [0.14, 1.4, 12, null], "900 K": [0.14, 1.3, 11, null]}, "conductivity_over_relaxation_time_by_axis_1e18_per_ohm_m_s": {"a": {"300 K": [0.16, 1.5, 14, null], "600 K": [0.15, 1.5, 13, null], "900 K": [0.15, 1.4, 12, null]}, "c": {"300 K": [0.13, 1.3, 10, null], "600 K": [0.12, 1.2, 9.9, null], "900 K": [0.12, 1.0, 9.1, null]}}, "undoped_seebeck_coefficient_microvolt_per_K": {"600 K": -298, "900 K": -186}, "undoped_seebeck_coefficient_with_scattering_by_density_of_states_microvolt_per_K": {"600 K": -662, "900 K": -455}, "undoped_seebeck_coefficient_by_axis_microvolt_per_K": {"a": {"600 K": -320, "900 K": -211}, "c": {"600 K": -244, "900 K": -126}}, "undoped_conductivity_over_relaxation_time_1e18_per_ohm_m_s": {"600 K": 0.0017, "900 K": 0.051}, "undoped_conductivity_over_relaxation_time_by_axis_1e18_per_ohm_m_s": {"a": {"600 K": 0.0018, "900 K": 0.054}, "c": {"600 K": 0.0015, "900 K": 0.045}}, "undoped_carriers_of_each_sign_per_cm3": {"600 K": 8300000000000000.0, "900 K": 2.8e+17}, "fermi_level_above_the_conduction_band_bottom_eV": {"300 K": [-0.04, 0.04, 0.21, null], "600 K": [-0.14, -0.01, 0.19, null], "900 K": [-0.26, -0.08, 0.15, null]}, "conductivity_mass_in_electron_masses": {"300 K": [0.19, 0.19, 0.22, null], "600 K": [0.2, 0.21, 0.23, null], "900 K": [0.22, 0.22, 0.25, null]}, "seebeck_mass_in_electron_masses": {"300 K": [0.32, 0.34, 0.4, null], "600 K": [0.36, 0.37, 0.42, null], "900 K": [0.41, 0.42, 0.48, null]}, "highest_power_factor_over_relaxation_time_1e10_W_per_m_K2_s": {"300 K": 5.3, "600 K": 22, "900 K": 52}, "doping_at_that_power_factor_per_cm3": {"300 K": 7e+20, "600 K": 7e+20, "900 K": 8e+20}, "seebeck_coefficient_at_that_power_factor_microvolt_per_K": {"300 K": -30, "600 K": -61, "900 K": -90}, "with_a_coefficient_of_at_least_100_microvolt_per_K": {"highest_power_factor_over_relaxation_time_1e10_W_per_m_K2_s": {"300 K": 4.6, "600 K": 14, "900 K": 42}, "doping_at_that_power_factor_per_cm3": {"300 K": 3e+19, "600 K": 1e+20, "900 K": 5e+20}, "seebeck_coefficient_at_that_power_factor_microvolt_per_K": {"300 K": -107, "600 K": -101, "900 K": -100}}, "gap_of_these_bands_eV": 0.84}, "structure": {"cell": {"a": 4.004, "c": 5.634}, "sites": [["Zn", "1a", 0, 0, 0], ["Sn", "1c", 0.5, 0.5, 0.5], ["P", "2g", 0, 0.5, 0.2269]], "relaxed_in": "r²SCAN", "starting_structure": "a calculated one from the Alexandria database"}, "ground_state": {"method": "r²SCAN", "program": "dft", "energy_above_hull_meV_per_atom": 0, "magnetic_order": "none"}, "notes_on_the_results": {"notes": ["The undoped crystal's own electrons and holes change the coefficient by 10 μV/K or more up to 10¹⁸ per cm³ at 900 K, and the second set's often at heavier doping and lower temperature too. Those values hang on the gap, and on giving electrons and holes the same relaxation time. r²SCAN usually makes a gap too narrow. HSE06 gives these bands a gap of 1.27 eV.", "The bands have a gap of 0.84 eV, against a gap of 0.86 eV without spin–orbit coupling.", "Within 0.3 eV of their bottom, the conduction bands have minima at R (2 valleys) and at Γ (one valley, 0.07 eV higher). Valleys with a barrier of under 15 meV between them count as one.", "The undoped values hang on the gap, and the coefficient above all on the assumption that electrons and holes have the same relaxation time. At 600 K they hold only for a perfect crystal, since a real one's defects can outnumber so few carriers. At 300 K the gap is too wide for the sums to give them.", "A null Seebeck coefficient at one doping is where the Fermi level would lie over 0.5 eV beyond the gap, which wasn't calculated.", "The highest power factor is sought among the dopings of 10¹⁷ to 10²¹ per cm³ that give the coefficient the carriers' own sign, and leave the Fermi level within 0.5 eV of the gap. At 300, 600 and 900 K it is still rising at one of those limits. At 300, 600 and 900 K its coefficient is under 100 μV/K in size, so the carriers' own conduction of heat would leave a poor thermoelectric.", "The remaining notes are on the crystal's structure and ground state.", "At its size, the gap in r²SCAN is typically 20 to 40% too narrow, by our tests, and can be under half the real one."]}, "run_times": {"this_property": ["r²SCAN+SOC single point with band energies, 2 runs (4 atoms, 245 k-points): 12 s (bands at 35 k-points) and 15 s (bands at 54 k-points) on 4 vCPUs (AMD EPYC).", "r²SCAN+SOC single point with band energies, 2 runs (4 atoms, 245 k-points): 7 s (bands at 143 k-points) and 11 s (bands at 117 k-points) on 16 vCPUs (AMD EPYC).", "BoltzTraP2, band interpolation and Boltzmann transport (4 atoms, 12 bands, 317 irreducible k-points): 17 s on 4 vCPUs (Intel Xeon).", "BoltzTraP2, band interpolation and search for valleys (4 atoms, 12 bands, 317 irreducible k-points): 21 s on 4 vCPUs (Intel Xeon).", "Together these used 9.1 vCPU-minutes."]}}